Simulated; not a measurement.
{"formula": "RhIrGaAl", "space_group": "P4mm", "property": "Bader charges", "method": {"name": "r²SCAN, with Bader's analysis of the density", "program": "our DFT code", "known_error": "In our tests on over 100 crystals, our DFT code's and VASP's mean charges of an element differed by 0.01 e in the median, and by about 0.3 e at most, in perchlorates, where our DFT code's match a calculation with all the electrons."}, "notes": ["A Bader charge is not an oxidation state: in a salt it's usually smaller, and in an alloy it also counts how the atoms share the space.", "Our own script averages the atoms' charges, and gives any maximum of the density on a bond between two like atoms of a non-metal or metalloid to those atoms.", "Electrons between the atoms, as in an electride, count as an atom's unless the density has a maximum there.", "The values leave out spin–orbit coupling."], "values": {"mean_charges_e": {"Rh": -1.31, "Ir": -1.67, "Ga": 0.77, "Al": 2.2}, "mean_basin_volumes_Å3": {"Rh": 18.4, "Ir": 20.7, "Ga": 10.2, "Al": 4.5}}, "structure": {"cell": {"a": 2.998, "c": 5.996}, "sites": [["Rh", "1a", 0, 0, 0], ["Ir", "1a", 0, 0, 0.4969], ["Ga", "1b", 0.5, 0.5, 0.7538], ["Al", "1b", 0.5, 0.5, 0.2467]], "relaxed_in": "r²SCAN", "starting_structure": "a calculated one from the Open Quantum Materials Database"}, "ground_state": {"method": "r²SCAN", "program": "our DFT code", "energy_above_hull_meV_per_atom": 40, "magnetic_order": "none"}, "run_times": {"this_property": ["Our DFT code, r²SCAN single point with Bader charges (4 atoms, 3,872 k-points): 43 s on 4 vCPUs (Intel Xeon)."]}}